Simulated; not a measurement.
{"formula": "AgGaO2", "space_group": "R-3m", "property": "point defect", "of": {"defect": "Ag on Ga's site"}, "method": {"name": "r²SCAN supercell at one k-point, searched from several starting structures in PBEsol, corrected for its size, and set against HSE06's band edges, with the energies of the states that are stable or nearly so from a larger supercell of 140 atoms", "program": "VASP 6.6.1, with our DFT code for the band edges and the permittivity, and pydefect 0.10.1 for the correction", "known_error": "This sort of defect wasn't checked systematically, but donors' levels deeper than 0.1 eV were 0.4 eV from measured ones on average, and anion vacancies' 0.6 eV; formation energies were 0.5 eV off for Schottky and Frenkel pairs, nearly all in halides, and a like calculation of neutral oxygen vacancies was 0.8 eV off; those tests had no larger supercell."}, "notes": ["Charges from +2 to −4 were calculated, in a supercell of 72 atoms whose images lie 9.7 Å apart. There, at one mean-value k-point, away from Γ, VASP relaxed 28 defect structures with PBEsol, and then, with r²SCAN, the best at each charge that the defect held. A relaxation stops, often at its first step in the second functional, once it is predicted to gain under 4 meV more in the first or 8 meV in the second, and that gain is counted. One that runs out of steps may have up to 50 meV left. The size correction (after Kumagai and Oba) uses a static permittivity of 8.3 to 11.8 by axis.", "Where Ag has a partly filled d or f shell, its levels are less sure, since r²SCAN misplaces such a shell.", "Each charge's spin was chosen at a k-point that splits degenerate levels, and in PBEsol unless another came close there, so a higher one may be the true one. Only the nearest neighbours are listed, so longer bonds may be left out.", "The remaining notes are on the crystal's structure and ground state.", "r²SCAN puts Cu's and Ag's filled d levels too high, so such a compound's gap is typically 0.8 to 1.5 eV too narrow, and can close."], "caution": "Some of these results are doubtful; see the notes after them.", "structure": {"cell": {"a": 2.984, "c": 18.626}, "sites": [["Ag", "3a", 0, 0, 0], ["Ga", "3b", 0, 0, 0.5], ["O", "6c", 0, 0, 0.1128]], "relaxed_in": "r²SCAN", "starting_structure": "a calculated one from the Open Quantum Materials Database"}, "values": {"host_band_gap_eV": 2.02, "stable_charges": null, "transition_levels": [{"charges": "+2/+1", "above_valence_band_eV": null, "below_conduction_band_eV": null}, {"charges": "+1/0", "above_valence_band_eV": null, "below_conduction_band_eV": null}, {"charges": "0/-1", "above_valence_band_eV": null, "below_conduction_band_eV": null}], "formation_energy_with_fermi_level_at_valence_band_top_eV": {"+2": null, "+1": null, "0": null, "-1": 3.53, "-2": 5.7}, "formation_energy_with_fermi_level_in_mid_gap_eV": null, "growth_for_these_energies": {"chemical_potentials_from_elements_at_0_K_eV": {"Ag": 0.0, "Ga": -3.8}, "in_equilibrium_with": ["elemental Ag", "solid Ga₂O₃ from the Materials Project"]}, "unpaired_electrons": {"+2": 0, "+1": 1, "0": 2, "-1": 1}}, "ground_state": {"method": "r²SCAN", "program": "our DFT code", "energy_above_hull_meV_per_atom": 0, "magnetic_order": "none"}, "notes_on_the_results": {"notes": ["Aligned by the mean electrostatic potential, HSE06's valence-band top lies 0.67 eV below r²SCAN's, and its conduction-band bottom 0.26 eV above r²SCAN's, whose gap is 1.09 eV with the supercell's settings. Unless it is said below, a deep level stays put while those edges move, so its depth changes by that edge's shift.", "With r²SCAN, VASP also relaxed the states that are stable or nearly so in a larger supercell, of 140 atoms whose images lie 12.9 Å apart, and corrected them likewise. That changed their energies by −0.08 eV at +2, −0.02 eV at +1, −0.01 eV at 0, 0.00 eV at −1 and −0.01 eV at −2. The results include those changes, while the structures, the relaxation that follows a capture and any other state's energy are the first cell's. Counting from the valence-band top, the first cell alone gave (+2/+1) at 0.12 eV; (+1/0) at 0.47 eV; (0/−1) at 1.51 eV. Not all of that is settled.", "At a charge of −1, with one unpaired electron and 45% of the atoms' spin on one Ag, it has 6 O at 2.15 to 2.34 Å, where Ga had 6 O at 1.99 Å. At a charge of 0, with two unpaired electrons and 36% of the atoms' spin on one Ag, it has 6 O at 2.15 Å, where Ga had 6 O at 1.99 Å. At a charge of +1, with one unpaired electron and 33% of the atoms' spin on one Ag, it has 6 O at 2.04 to 2.14 Å, where Ga had 6 O at 1.99 Å. At a charge of +2, it has 6 O at 2.07 Å, where Ga had 6 O at 1.99 Å.", "At a charge of −2 it or the atoms near it can rearrange, but the best such structure that was found seems to miss being stable by 0.15 eV (which isn't settled) where it comes nearest: it has 6 O at 2.20 to 2.65 Å, where Ga had 6 O at 1.99 Å, and lies 0.8 Å off the site.", "By these energies the crystal can't form from O₂ at 1000 K and 1 bar (−1.10 eV for O), so the growth that needs the least of that gas is taken, whether or not it is the best.", "The following capture's numbers are only for information, and aren't settled, since the energy of one of its two charges isn't. At a charge of −1 the defect can capture a hole from the valence-band top, which frees 1.53 eV. The energy that the atoms then give to phonons is uncertain, since before they move the captured carrier may lie partly in a band, so it isn't given, and nor is what follows from it. Any error in HSE06's gap passes into these energies. Transitions within Ag's own d or f shells weren't calculated.", "This method gives each carrier all of its band edge's move from r²SCAN to HSE06, or none of it, though a carrier may really take a part. Carriers that several atoms near the defect share, or that spread widely only in the larger supercell, are given none, which may leave the calculated state too low at a charge of +2, +1 and 0. So the energy at a charge of +2, +1 or 0 turns on that, and isn't settled. That leaves the list of stable charges, the formation energy in mid-gap and the levels (+2/+1), (+1/0) and (0/−1) unsettled.", "These numbers aren't settled, and are only for information. The charges that came out stable are +2, +1, 0 and −1. With the Fermi level at the valence-band top, the formation energy came out at 1.34 eV at a charge of +2, 1.52 eV at +1 and 2.00 eV at 0. Counted from the valence-band top, the runs put the level (+2/+1) at 0.18 eV, the level (+1/0) at 0.47 eV and the level (0/−1) at 1.53 eV. In mid-gap the formation energy came out at 2.00 eV."]}, "run_times": {"this_property": ["Our DFT code, r²SCAN single point (4 atoms, 256 k-points): 5 s on 4 vCPUs (AMD EPYC).", "Our DFT code, HSE06 single point with band energies (4 atoms, 432 k-points, bands at 1 k-point): 19 s on 16 vCPUs (AMD EPYC).", "Our DFT code, r²SCAN single point with band energies (4 atoms, 400 k-points, bands at 4 k-points): 6 s on 4 vCPUs (AMD EPYC).", "Our DFT code, r²SCAN DFPT Γ-point phonons, permittivity and Born charges with their ground state (4 atoms, 432 k-points, further k-points of its own for the field's response): 28 s on 4 vCPUs (AMD EPYC).", "pydefect, finite-size charge corrections, 31 runs: 2 to 4 s each on 4 vCPUs (Intel Xeon), summing to 66 s.", "Its runs, timed or not, include those on the perfect crystal, and any on an element, but not those behind its hull of competing phases."]}}